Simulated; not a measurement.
{"formula": "BaSn3S4", "space_group": "Pm", "property": "dielectric response", "method": {"name": "r²SCAN perturbation theory for the field, and r²SCAN+rVV10 finite displacements for the vibrations, at 0 K", "program": "dft", "known_error": "In our tests against measurements, in r²SCAN, electronic permittivities of main-group and closed-shell compounds were typically 4% too high (65 crystals), and static ones from 20 to 40 were 16% off (20, mostly measured at room temperature)."}, "notes": ["In our tests on crystals that have gaps under 1.5 eV and no Pb or Bi, the electronic permittivity was up to 40% off.", "The indices and the reflectance, at normal incidence, hold well below the gap and above the vibrations, and the polarisability is by Clausius and Mossotti's relation. A single permittivity is a mean over directions, and the single index and the reflectance follow from the mean electronic permittivity. The principal indices are listed lowest first, and the birefringence is their spread.", "Tensors have x along a and y in the plane of a and b, and a Born tensor is that of the atom at its site's listed position, with a row for each direction of the field. An element's sites are numbered in the structure's order.", "The listed frequencies are harmonic, at Γ and transverse, with each degenerate set given once. Stability away from Γ wasn't calculated.", "The static permittivity is for a cell that keeps its shape, so it leaves out any part from a piezoelectric strain.", "The values leave out spin–orbit coupling."], "caution": "Some of these results are doubtful; see the notes after them.", "structure": {"cell": {"a": 4.485, "b": 4.088, "c": 11.506, "beta": 91.36}, "sites": [["Ba", "1a", 0, 0, 0], ["Sn", "1a", 0.2114, 0, 0.5109], ["Sn", "1b", 0.5421, 0.5, 0.7192], ["Sn", "1b", 0.7378, 0.5, 0.2432], ["S", "1a", 0.3734, 0, 0.2508], ["S", "1a", 0.92, 0, 0.7242], ["S", "1b", 0.4952, 0.5, 0.9392], ["S", "1b", 0.8496, 0.5, 0.4585]], "relaxed_in": "r²SCAN+rVV10", "starting_structure": "a calculated one from the Materials Project"}, "values": {"static_permittivity": 24.3, "electronic_permittivity": 9.74, "ionic_permittivity": 14.6, "refractive_index": 3.12, "principal_refractive_indices": [2.954, 3.094, 3.306], "birefringence": 0.353, "reflectance_below_the_gap": 0.265, "electronic_polarisability_Å3_per_formula_unit": 37.5, "static_permittivity_tensor": [[19.4, 0, -5.0], [0, 27.2, 0], [-5.0, 0, 26.4]], "electronic_permittivity_tensor": [[9.48, 0, 0.26], [0, 10.9, 0], [0.26, 0, 8.82]], "born_charges_e": [{"site": "Ba", "mean": 2.92, "tensor": [[2.79, 0, 0.28], [0, 2.44, 0], [-0.05, 0, 3.52]]}, {"site": "Sn1", "mean": 3.47, "tensor": [[3.24, 0, -1.07], [0, 4.1, 0], [0.08, 0, 3.05]]}, {"site": "Sn2", "mean": 3.0, "tensor": [[2.55, 0, -0.36], [0, 3.62, 0], [-0.68, 0, 2.82]]}, {"site": "Sn3", "mean": 2.75, "tensor": [[2.23, 0, 1.08], [0, 3.44, 0], [0.43, 0, 2.57]]}, {"site": "S1", "mean": -3.09, "tensor": [[-2.78, 0, 0.28], [0, -3.96, 0], [0.26, 0, -2.55]]}, {"site": "S2", "mean": -3.24, "tensor": [[-3.29, 0, 0.59], [0, -4.11, 0], [0.46, 0, -2.31]]}, {"site": "S3", "mean": -2.84, "tensor": [[-2.4, 0, 0.04], [0, -2.07, 0], [0.26, 0, -4.06]]}, {"site": "S4", "mean": -2.95, "tensor": [[-2.34, 0, -0.83], [0, -3.47, 0], [-0.76, 0, -3.04]]}], "infrared_active_frequencies_cm-1": [49, 50, 53, 56, 68, 75, 79, 97, 108, 154, 169, 183, 194, 200, 204, 208, 217, 230, 233, 262, 318], "permittivity_that_each_adds": [0.54, 0.07, 2.08, 0.1, 0.26, 1.07, 0.2, 0.5, 0.37, 1.33, 4.15, 0.68, 0.15, 0.86, 0.0, 0.66, 0.38, 0.29, 0.21, 0.63, 0.06], "other_optical_frequencies_cm-1": [], "highest_polar_longitudinal_frequency_cm-1": 326}, "ground_state": {"method": "r²SCAN+rVV10", "program": "dft", "energy_above_hull_meV_per_atom": 43, "magnetic_order": "none"}, "notes_on_the_results": {"notes": ["The least direct gap is only 1.02 eV in r²SCAN+rVV10, whose gaps are usually too narrow, so the electronic permittivity and the figures that grow with it may be too large. In our tests r²SCAN's ε∞ was 7% above measurement in GaAs, but 29% in Cu₂O, whose band edge has d states.", "Of the 14.6 that the ions add to the mean permittivity, 4.15 comes from the vibration at 169 cm⁻¹ (kinetic energy 81% S and 18% Sn), 2.08 from that at 53 cm⁻¹ (73% Sn and 18% S) and 1.33 from that at 154 cm⁻¹ (83% S and 17% Sn). The lowest vibration that adds 0.1 or more is at 49 cm⁻¹ (44% Ba, 38% Sn and 18% S), and adds 0.54. The polar vibrations' mean frequency, weighted by what each adds and taken over inverse squares, is 93 cm⁻¹.", "The lowest optical vibration's kinetic energy is 44% Ba, 38% Sn and 18% S, and the highest one's 85% S and 15% Sn.", "The remaining notes are on the crystal's structure and ground state.", "At its size, the gap in r²SCAN+rVV10 is typically 20 to 40% too narrow, by our tests, and can be under half the real one."]}, "run_times": {"this_property": ["r²SCAN+rVV10 finite-difference Γ-point phonons with their ground state (8 atoms, 100 k-points): 3.2 min on 16 vCPUs (Intel Xeon).", "r²SCAN DFPT permittivity and Born charges with their ground state (8 atoms, 100 k-points, 440-point k-mesh for the density and further k-points of its own for the field's response): 5.1 min on 4 vCPUs (Intel Xeon Platinum 8488C).", "Together these used 71 vCPU-minutes."]}}